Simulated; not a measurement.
{"formula": "Mn3B4", "space_group": "Immm", "property": "thermal expansion", "method": {"name": "the quasi-harmonic approximation to first order (Grüneisen's relation), by finite displacements in r²SCAN", "program": "The DFT code for the forces and stresses, with our own scripts for the phonons and their sums", "known_error": "In our test of r²SCAN on 24 metals, mostly elements, the mean coefficient near 300 K was typically 10% from the measured one, and nine in ten were within 27%, while along an axis r²SCAN and PBEsol differed by up to 7 × 10⁻⁶/K in seven metals, and by 17 in a layered one."}, "notes": ["The phonons are frozen waves at 4 special wavevectors, in supercells of up to 42 atoms, with the crystal pulled and pushed by up to 0.8%.", "The modes and the stiffness are kept as at 0 K, so above 300 K a real crystal's coefficient usually rises further than these do.", "The full quasi-harmonic approximation, which lets the crystal soften as it swells and here, as a simplification, takes each frequency as a straight line in the strain, is no surer than the first order.", "The middle third of the modes may mix unlike ones, so its mean frequency may be that of none of them.", "In our test, a finer set of wavevectors typically moved the Grüneisen parameter of a group of modes by under 0.1, but by up to 0.4, and its mean frequency by up to 6%.", "The listed modes are at the volume of 0 K, and their Grüneisen parameters are for pressure from all sides. A single mode's is less sure than a group's, above all at a low frequency.", "In a metal the axes are much less sure than their mean.", "Left out are defects, melting and other changes of phase, and any anharmonicity beyond the modes' shift with strain.", "The spins are held in their order of 0 K at every temperature, so the change of volume as that order is lost, as in Invar, is left out too, as is their heat capacity.", "Heat's excitation of an ion's low-lying d or f levels isn't calculated, so where such levels are unequally filled the axes can be far off.", "In our test of r²SCAN on magnetic metals, the mean coefficient was 1% too high for Fe, 18% too high for Co, 19% too low for Ni (against values from memory), and 2.4 times the measured one for Cr, which is near its Néel point.", "A mean coefficient is over the directions, and at one temperature unless a range is named. The bulk moduli are Reuss's bound. Those at 0 and 300 K are the static lattice's at those temperatures' volumes, so they have only the softening that comes from swelling. The modes are grouped by frequency, and their Grüneisen parameters are weighted by heat capacity. Those, the thermal pressures and any compliances are at the volume of 0 K with zero-point motion, and the mean coefficient is the thermal pressure over three times the modulus there.", "Wavevectors q are in the reciprocal axes of the conventional cell.", "The remaining notes are on the crystal's structure and ground state.", "r²SCAN can give a metal moments that are too large, or that the real one lacks, and can choose the wrong order."], "structure": {"cell": {"a": 2.943, "b": 3.004, "c": 12.876}, "sites": [["Mn", "2a", 0, 0, 0], ["Mn", "4j", 0.5, 0, 0.1874], ["B", "4i", 0, 0, 0.4334], ["B", "4j", 0.5, 0, 0.3585]], "relaxed_in": "r²SCAN", "starting_structure": "a calculated one from the Materials Project"}, "values": {"mean_linear_expansion_at_300_K_1e-6_per_K": 7.3, "expansion_by_axis_at_300_K_1e-6_per_K": {"a": 6.1, "b": 9.9, "c": 6.0}, "thermal_pressure_by_axis_at_300_K_MPa_per_K": {"a": 5.1, "b": 4.9, "c": 4.8}, "compliances_at_0_K_per_TPa": {"S11": 2.07, "S22": 3.19, "S33": 2.13, "S12": -0.63, "S13": -0.29, "S23": -0.54}, "mean_linear_expansion_by_temperature_1e-6_per_K": {"100 K": 2.1, "200 K": 5.4, "300 K": 7.3, "400 K": 8.4, "500 K": 9.1, "700 K": 9.7, "1000 K": 10.0, "1300 K": 10.2}, "mean_linear_expansion_from_300_to_1000_K_1e-6_per_K": 9.3, "fully_quasi_harmonic_expansion_at_300_K_1e-6_per_K": 7.5, "mean_gruneisen_parameter_at_300_K": 1.41, "mean_frequency_by_third_of_the_modes_cm-1": {"lowest": 225, "middle": 429, "highest": 696}, "gruneisen_parameter_by_third_of_the_modes": {"lowest": 1.5, "middle": 1.5, "highest": 1.2}, "part_of_mean_expansion_by_third_of_the_modes_1e-6_per_K": {"lowest": 3.4, "middle": 2.6, "highest": 1.4}, "thermal_pressure_at_300_K_MPa_per_K": 4.9, "zero_point_swelling_percent_of_volume": 1.0, "volume_at_300_K_Å3_per_atom": 8.24, "density_at_300_K_g_per_cm3": 5.99, "static_bulk_modulus_GPa": 232, "bulk_modulus_at_0_K_GPa": 223, "bulk_modulus_at_300_K_GPa": 220, "heat_capacity_at_constant_pressure_at_300_K_J_per_K_mol_atoms": 17.4, "specific_heat_at_300_K_J_per_g_K": 0.585, "electrons_part_of_heat_capacity_J_per_K_mol_atoms": 0.2, "calculated_wavevectors": [{"at": "q = (0, 0, 1)", "percent_of_zone": 16.7, "modes_as_cm-1_and_gruneisen_parameter": [[128, 1.7], [130, 1.2], [133, 1.0], [141, 1.1], [195, 1.8], [214, 1.16], [227, 1.42], [255, 1.5], [331, 1.53], [442, 1.45], [444, 1.94], [476, 1.35], [482, 1.68], [488, 1.71], [519, 0.93], [525, 1.3], [549, 1.55], [699, 1.17], [802, 1.43], [815, 1.22], [876, 1.4]]}, {"at": "q = (0, 1/3, 2/3)", "percent_of_zone": 33.3, "modes_as_cm-1_and_gruneisen_parameter": [[180, 1.84], [191, 1.75], [206, 1.68], [219, 1.58], [238, 1.63], [248, 1.72], [250, 1.67], [288, 1.62], [297, 1.42], [427, 1.61], [436, 1.94], [461, 1.22], [486, 1.94], [514, 1.71], [541, 1.37], [548, 1.18], [564, 0.79], [682, 1.28], [802, 1.4], [810, 1.36], [856, 1.46]]}, {"at": "q = (1/2, 0, 1/2)", "percent_of_zone": 16.7, "modes_as_cm-1_and_gruneisen_parameter": [[210, 1.39], [216, 1.35], [248, 1.5], [252, 1.5], [253, 1.43], [260, 1.4], [280, 1.49], [286, 1.27], [307, 1.24], [465, 1.35], [494, 1.36], [496, 1.31], [507, 1.33], [514, 0.98], [533, 1.01], [535, 0.91], [722, 1.07], [740, 1.15], [751, 1.43], [810, 1.3], [888, 1.44]]}, {"at": "q = (1/2, 1/3, 1/6)", "percent_of_zone": 33.3, "modes_as_cm-1_and_gruneisen_parameter": [[219, 1.51], [233, 1.86], [241, 1.12], [245, 0.96], [265, 1.7], [275, 1.43], [285, 1.06], [292, 1.57], [293, 1.58], [458, 1.37], [502, 1.17], [513, 1.04], [522, 1.4], [527, 1.43], [538, 1.31], [555, 0.98], [701, 1.14], [730, 1.39], [735, 1.4], [795, 1.32], [879, 1.53]]}]}, "measured": ["Measured: density 6.12 g/cm³.", "Measured: density 5.98 g/cm³ (orthorhombic, theoretical density from lattice).", "Measured: density 5.983 g/cm³ (X-ray).", "Measured: volume 8.24 Å³/atom (diffraction)."], "ground_state": {"method": "r²SCAN", "program": "dft", "energy_above_hull_meV_per_atom": 20, "magnetic_order": "ferromagnetic"}, "notes_on_the_results": {"notes": ["The wavevectors were chosen by the learned potential PET-OMat, which gives 5.8 × 10⁻⁶/K for the mean coefficient at 300 K, on a structure that the potential relaxed and DFT didn't. In our tests such a set typically missed a denser one's mean coefficient by 1%, and one time in ten by 4%, and an axis by three times as much.", "No mode at these wavevectors has a negative Grüneisen parameter.", "In DFT the crystal has no imaginary mode at the wavevectors that were calculated for these numbers, near the volume that zero-point motion gives it. The electrons are smeared by 0.25 eV, which can hide an instability that comes from states near the Fermi level. The crystal is stable throughout the zone in the learned potential PET-OMat, on a structure that the potential relaxed and DFT didn't.", "A separate calculation of its harmonic spectrum, by frozen waves, found no imaginary mode at its own wavevectors."]}, "run_times": {"this_property": ["The learned potential PET-OMat, relaxation, and quasi-harmonic phonons in supercells (7-atom unit cell): 2.2 min on 4 vCPUs (AMD EPYC).", "r²SCAN single point (7 atoms, 1,600 k-points, spin-polarised): 12 s on 16 vCPUs (AMD EPYC).", "r²SCAN single point, 201 runs (spin-polarised): from 9 s (7 atoms, 1,600 k-points) to 97 s (42 atoms, 84 k-points) on 16 vCPUs (AMD EPYC), summing to 2.4 h.", "Together these used 39 vCPU-hours."]}}